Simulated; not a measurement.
{"formula": "Y2Rh4Zn2B", "space_group": "I4/mmm", "property": "electric field gradients and quadrupole couplings", "method": {"name": "r²SCAN", "program": "dft", "known_error": "In our tests on 74 crystals, 83 quadrupole couplings of various elements lay typically 10% from the measured ones, and within 25% four times in five, though small ones can be far off."}, "notes": ["The gradients are for atoms at rest. Vzz is the tensor's principal value of largest size. A coupling is the size of eQVzz/h, for the isotope's tabulated quadrupole moment Q (Stone, IAEA, INDC(NDS)-0833, 2021)."], "caution": "Some of these results are doubtful; see the notes after them.", "structure": {"cell": {"a": 6.026, "c": 7.689}, "sites": [["Y", "4d", 0, 0.5, 0.25], ["Rh", "8h", 0.2456, 0.2456, 0], ["Zn", "4e", 0, 0, 0.2989], ["B", "2a", 0, 0, 0]], "relaxed_in": "r²SCAN", "starting_structure": "a calculated one from the Alexandria database"}, "values": {"sites": {"Y": {"Vzz_1e21_V_per_m2": -4.81, "asymmetry": 0.0}, "Rh": {"Vzz_1e21_V_per_m2": 7.34, "asymmetry": 0.36}, "Zn": {"Vzz_1e21_V_per_m2": 0.27, "asymmetry": 0.0, "isotope": "67Zn", "quadrupole_coupling_size_MHz": 0.798, "highest_NQR_line_MHz": 0.239}, "B": {"Vzz_1e21_V_per_m2": 1.58, "asymmetry": 0.0, "Vzz_axis": "along c (towards a neighbouring Zn)", "isotope": "11B", "quadrupole_coupling_size_MHz": 1.55, "highest_NQR_line_MHz": 0.777}}}, "ground_state": {"method": "r²SCAN", "program": "dft", "energy_above_hull_meV_per_atom": 37, "magnetic_order": "none"}, "notes_on_the_results": {"notes": ["By Löwdin's projections, B's p orbital along the axis of Vzz holds 0.88 electrons, and the two across it 0.94 each on average. These counts move charge from anions to cations, so they compare only between sites with like neighbours, and to about 0.03 electron. In our tests an imbalance of under 0.2 electron followed the gradient poorly.", "At Y, Rh and Zn, a coarser mesh of k-points may change the gradient by up to a quarter, or by 0.04 × 10²¹ V/m² where it is small."]}, "run_times": {"this_property": ["r²SCAN single point with electric field gradients (9 atoms, 14×14×14 k-mesh): 10 s on 16 vCPUs (AMD EPYC).", "r²SCAN single point with electric field gradients (9 atoms, 11×11×11 k-mesh): 19 s on 4 vCPUs (AMD EPYC).", "r²SCAN single point (9 atoms, 9×9×9 k-mesh): 13 s on 4 vCPUs (AMD EPYC).", "Together these used 4.8 vCPU-minutes."]}}